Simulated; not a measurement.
{"formula": "La", "space_group": "Im-3m", "property": "magnetic ground state among collinear orders", "method": {"name": "r²SCAN", "program": "dft", "known_error": "On metals with no moment on V to Ni or in an f shell in our tests, it told rightly whether a magnet has a net moment or is an antiferromagnet in 4 of 7, gave moments to 7 of 18 that have no magnetic order, and made weak magnets' moments several times too large. Its competing phases and elements may have used one too. Put on one zero, their energies agreed within 0.13 meV per atom in nine of ten, but about one magnetic run in fifty ended in another state."}, "notes": ["The moments are spins alone, and a site's is that within a sphere whose radius is about 0.4 of its atom's shortest bond.", "The polarisation is averaged over about 0.1 eV."], "caution": "Some of these results are doubtful; see the notes after them.", "values": {"magnetic_order": "ferromagnetic", "kind_of_order_is_decided_in_this_method": true, "net_moment_μB_per_formula_unit": 0.56, "magnetisation_T": 0.17, "site_moments_μB": {"La": 0.34}, "spin_polarisation_at_fermi_level_percent": 37, "list_of_orders": [{"order": "parallel spins", "energy_meV_per_magnetic_atom": 0}, {"order": "no moments", "energy_meV_per_magnetic_atom": 16.7}]}, "structure": {"cell": {"a": 4.246}, "sites": [["La", "2a", 0, 0, 0]], "relaxed_in": "r²SCAN", "starting_structure": "a calculated one from the Materials Project"}, "ground_state": {"method": "r²SCAN", "program": "dft", "energy_above_hull_meV_per_atom": 102}, "notes_on_the_results": {"notes": ["By their coarse meshes of k-points, the list's energies can be several meV off.", "In a separate calculation of its elastic constants at 0 K, a strain lowered the structure's energy, so it came out mechanically unstable. These values are for it undistorted.", "Another structure of this formula, a measured one (COD 9008525) in space group P6_3/mmc, lies 102 meV per atom below the crystal.", "DFT often gives a metal weak moments that the real one lacks, so this one's may not be real.", "This is the lowest state found from five collinear starts. The list's distances and energies, per La, are from rougher runs with fewer k-points, on the structure relaxed from parallel spins. With the two compared states relaxed and with the full k-points, the best other state lies 19.4 meV per La higher."]}}